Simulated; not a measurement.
{"formula": "C24H27NO6", "space_group": "P1", "property": "band gap", "method": {"name": "HSE06, without phonons or spin–orbit coupling, but for the values that name the coupling", "program": "dft", "known_error": ""}, "notes": ["Coordinates of k are in the reciprocal axes of the conventional cell."], "values": {"band_gap_eV": 3.61, "gap_type": "direct", "valence_top_at": "zone-boundary point k = (0.5, 0, 0)", "conduction_bottom_at": "zone-boundary point k = (0.5, 0, 0)", "least_direct_gap_eV": 3.61, "band_gap_with_spin_orbit_eV": 3.61}, "structure": {"cell": {"a": 4.859, "b": 10.035, "c": 10.587, "alpha": 92.76, "beta": 94.17, "gamma": 96.38}, "sites": [["C", "1a", 0, 0, 0], ["C", "1a", -0.0019, 0.4306, 0.3898], ["C", "1a", 0.0057, 0.2125, 0.479], ["C", "1a", 0.0122, 0.9363, 0.1133], ["C", "1a", 0.015, 0.914, 0.5452], ["C", "1a", 0.0358, 0.4021, 0.2637], ["C", "1a", 0.0457, 0.9803, 0.4201], ["C", "1a", 0.1352, 0.4123, 0.6272], ["C", "1a", 0.1446, 0.356, 0.4913], ["C", "1a", 0.209, 0.1013, 0.9779], ["C", "1a", 0.2235, 0.9061, 0.3321], ["C", "1a", 0.2301, 0.9703, 0.2065], ["C", "1a", 0.3164, 0.7533, 0.907], ["C", "1a", 0.428, 0.1371, 0.0699], ["C", "1a", 0.4368, 0.0722, 0.1827], ["C", "1a", 0.5588, 0.6194, 0.101], ["C", "1a", 0.5969, 0.5887, 0.9758], ["C", "1a", 0.6712, 0.5857, 0.3273], ["C", "1a", 0.705, 0.5573, 0.1979], ["C", "1a", 0.7171, 0.7723, 0.6579], ["C", "1a", 0.7784, 0.4935, 0.9433], ["C", "1a", 0.8132, 0.5237, 0.4204], ["C", "1a", 0.8924, 0.4633, 0.166], ["C", "1a", 0.9243, 0.4338, 0.0358], ["H", "1a", 0.021, 0.1479, 0.8215], ["H", "1a", 0.0667, 0.363, 0.0098], ["H", "1a", 0.1306, 0.8013, 0.3192], ["H", "1a", 0.1781, 0.3308, 0.2379], ["H", "1a", 0.1316, 0.7166, 0.9534], ["H", "1a", 0.2178, 0.5183, 0.6375], ["H", "1a", 0.2587, 0.3582, 0.6934], ["H", "1a", 0.257, 0.7964, 0.8181], ["H", "1a", 0.3716, 0.143, 0.4423], ["H", "1a", 0.3613, 0.3552, 0.4697], ["H", "1a", 0.4308, 0.9069, 0.3797], ["H", "1a", 0.4165, 0.6897, 0.1277], ["H", "1a", 0.4415, 0.8304, 0.9697], ["H", "1a", 0.5141, 0.7152, 0.6392], ["H", "1a", 0.5287, 0.1354, 0.7843], ["H", "1a", 0.589, 0.2162, 0.0523], ["H", "1a", 0.5295, 0.657, 0.3528], ["H", "1a", 0.6084, 0.103, 0.2534], ["H", "1a", 0.6857, 0.1344, 0.6607], ["H", "1a", 0.7122, 0.8498, 0.7329], ["H", "1a", 0.7807, 0.5465, 0.5188], ["H", "1a", 0.8019, 0.4712, 0.8438], ["H", "1a", 0.8297, 0.9726, 0.9283], ["H", "1a", 0.8386, 0.979, 0.3727], ["H", "1a", 0.8483, 0.8576, 0.1296], ["H", "1a", 0.8742, 0.7067, 0.6836], ["H", "1a", 0.9223, 0.4018, 0.655], ["O", "1a", 0.1849, 0.9306, 0.6354], ["O", "1a", 0.2074, 0.167, 0.8686], ["O", "1a", 0.4736, 0.6458, 0.8763], ["O", "1a", 0.7059, 0.1218, 0.7511], ["O", "1a", 0.7566, 0.184, 0.498], ["O", "1a", 0.7748, 0.8349, 0.5417], ["N", "1a", 0.1628, 0.1187, 0.443]], "relaxed_in": "r²SCAN+rVV10", "starting_structure": "a measured one from the Crystallography Open Database"}, "ground_state": {"method": "r²SCAN+rVV10", "program": "dft", "energy_above_hull_meV_per_atom": 159, "band_gap_eV": 2.93, "magnetic_order": "none"}, "notes_on_the_results": {"notes": ["The conduction bands are as low at the zone-boundary point k = (−0.5, 0.5, 0.5), to within 0.01 eV.", "Spin–orbit coupling doesn't change the gap in r²SCAN on this structure, and so is taken not to change HSE06's."]}, "run_times": {"this_property": ["HSE06 single point with band energies (58 atoms, 20 k-points, bands at 6 k-points): 39 s on 32 vCPUs (Intel Xeon).", "r²SCAN single point, 2 runs (58 atoms): 16 s (20 k-points) and 38 s (84 k-points) on 16 vCPUs (Intel Xeon).", "r²SCAN single point with band energies, 3 runs (58 atoms, 20 k-points): from 36 s (bands at 54 k-points) to 44 s (bands at 93 k-points) on 16 vCPUs (Intel Xeon), summing to 2.0 min.", "r²SCAN+SOC single point with band energies (58 atoms, 20 k-points, with a search for the band edges over many further k-points): 4.5 min on 16 vCPUs (Intel Xeon).", "Together these used 2.3 vCPU-hours.", "Of these, the runs added for a study of the band edges with spin–orbit coupling (methods run: r²SCAN, r²SCAN+SOC) used 2.0 vCPU-hours.", "A calculation may also rest on runs that weren't added for it."]}}